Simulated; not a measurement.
{"formula": "Hg3SeS", "space_group": "P2_1/m", "property": "relaxed structure and formation energy", "method": {"name": "r²SCAN+rVV10", "program": "dft", "known_error": "On layered crystals in our tests, it missed measured formation enthalpies by 0.08 eV per atom and volumes by 1.9% on average. Its competing phases and elements may have used any of our builds. Put on one zero, their energies agreed within 0.13 meV per atom in nine of ten, but about one magnetic run in fifty ended in another state."}, "notes": ["A learned potential took the relaxation's first steps, and DFT finished it. No distortion of lower symmetry was looked for, except any that an order of spins or orbitals brings, so the crystal may be unstable against one.", "The values with spin–orbit coupling rest on a further run, with no atom moved. All the others leave it out.", "The hull is built from a list of measured and predicted phases of these elements, in the same method. Most of those were relaxed by a learned potential and then loosely by DFT, which in a few left the potential's cell as it was.", "A label such as Hg1 counts that element's sites, in the structure's order.", "The formation energy is relative to solid Hg, trigonal Se and orthorhombic S₈.", "Our list of phases has no other structure of this formula, so none was compared.", "Without spin–orbit coupling, a narrow gap in r²SCAN+rVV10 of a compound of Sb, Te, Hg or Tl can be too wide as well as too narrow."], "caution": "Some of these results are doubtful; see the notes after them.", "values": {"formation_energy_eV_per_atom": -0.105, "energy_above_hull_meV_per_atom": 93, "cohesive_energy_eV_per_atom": 1.71, "band_gap_eV": 0.8, "gap_is_direct": false, "least_direct_gap_eV": 0.93, "density_g_per_cm3": 8.59, "volume_Å3_per_atom": 27.56, "magnetic_order": "none", "formation_energy_with_spin_orbit_eV_per_atom": -0.104, "band_gap_with_spin_orbit_eV": 0.79, "least_direct_gap_with_spin_orbit_eV": 0.93, "dimensions_of_bonding": 2, "is_polar": false, "nearest_neighbours_Å": {"Hg–S": 2.46, "Hg–Se": 2.56, "Hg–Hg": 3.01}, "neighbours": {"Hg1": "3 S (2 at 2.54 and 1 at 3.08 Å) and 1 Se at 2.56 Å [HgS₂Se trigonal plane]", "Hg2": "3 Hg (1 at 3.01 and 2 at 3.03 Å)", "Hg3": "1 S at 2.46 Å, 2 Se at 2.63 Å and 1 Hg at 3.01 Å [HgSSe₂, flat, with angles of 100 and 130°]", "Se": "3 Hg (1 at 2.56 and 2 at 2.63 Å)", "S": "4 Hg (1 at 2.46, 2 at 2.54 and 1 at 3.08 Å)"}, "lowest_mixture_of_other_formulas": [{"formula": "HgS", "space_group": "P3_221", "share_of_atoms": 0.4, "formation_energy_eV_per_atom": -0.242, "structure_is_from": "the Materials Project"}, {"formula": "HgSe", "space_group": "P3_221", "share_of_atoms": 0.4, "formation_energy_eV_per_atom": -0.254, "structure_is_from": "the Materials Project"}, {"formula": "Hg", "share_of_atoms": 0.2}], "energy_above_that_mixture_meV_per_atom": 93}, "structure": {"cell": {"a": 6.151, "b": 4.041, "c": 11.214, "beta": 98.57}, "sites": [["Hg", "2e", -0.0245, 0.25, 0.1501], ["Hg", "2e", 0.1189, 0.25, 0.5867], ["Hg", "2e", 0.4991, 0.25, 0.7893], ["Se", "2e", 0.3192, 0.25, 0.3098], ["S", "2e", 0.2424, 0.25, 0.9384]], "relaxed_in": "r²SCAN+rVV10", "before_relaxation": {"source": "a calculated one from the Alexandria database", "space_group": "P2_1/m", "cell": {"a": 6.41, "b": 4.194, "c": 12.111, "beta": 92.25}, "sites": [["Hg", "2e", 0.0313, 0.25, 0.1471], ["Hg", "2e", 0.1431, 0.25, 0.5711], ["Hg", "2e", 0.4603, 0.25, 0.7786], ["Se", "2e", 0.334, 0.25, 0.2965], ["S", "2e", 0.1763, 0.25, 0.9134]]}}, "notes_on_the_results": {"notes": ["The crystal's relaxation moved far from the starting structure.", "Through its 1 Se and 3 S, Hg1 shares edges with 2 Hg, and corners with 7 Hg (Hg–S/Se–Hg 94 to 172°). Through its 2 Se and 1 S, Hg3 shares corners with 7 Hg (Hg–S/Se–Hg 94 to 172°).", "The strongest bonds, judged by their lengths, form layers, and the shortest contact between those is Hg–S at 3.08 Å.", "The HgSe in the mixture lies 24 meV per atom below its usual form, which is in space group F-43m (COD 9000047).", "No moments survive from a start with parallel spins.", "The band gap is indirect, from Γ to a point near k = (0.18, 0, −0.27). At their nearest, the two edges' k-points lie 0.22 Å⁻¹ apart. The least direct gap lies at a point near k = (0.14, 0, −0.29). Here k is in the reciprocal axes of the conventional cell."]}, "run_times": {"relaxation_and_ground_state": ["The learned potential PET-MAD, first guess at the structure, which DFT may not use (10 atoms): 15 s on 4 vCPUs (AMD EPYC).", "r²SCAN+rVV10 single point, 2 runs (10 atoms): 9 s (48 k-points) and 21 s (36 k-points, spin-polarised) on 4 vCPUs (Intel Xeon).", "r²SCAN+rVV10 single point (10 atoms, 144 k-points): 8 s on 16 vCPUs (Intel Xeon).", "r²SCAN+rVV10 relaxation, 3 runs (10 atoms): from 10 s (150 k-points, 2 steps) to 31 s (72 k-points, 5 steps) on 16 vCPUs (Intel Xeon), summing to 60 s.", "r²SCAN+rVV10 single point with band energies, 2 runs (10 atoms, 80 k-points): 9 s (bands at 44 k-points) and 26 s (bands at 163 k-points) on 16 vCPUs (Intel Xeon).", "r²SCAN+rVV10 single point with band energies (10 atoms, 80 k-points, bands at 10 k-points): 24 s on 4 vCPUs (Intel Xeon).", "r²SCAN+rVV10+SOC single point with band energies (10 atoms, 48 k-points, bands at 14 k-points): 18 s on 16 vCPUs (Intel Xeon).", "Together these used 37 vCPU-minutes."]}}